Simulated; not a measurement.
{"formula": "Na4SeS", "space_group": "P4/mmm", "property": "Bader charges", "method": {"name": "r²SCAN, with Bader's analysis of the density", "program": "our DFT code", "known_error": "In our tests on over 100 crystals, our DFT code's and VASP's mean charges of an element differed by 0.01 e in the median, and by about 0.3 e at most, in perchlorates, where our DFT code's match a calculation with all the electrons."}, "notes": ["A Bader charge is not an oxidation state: in a salt it's usually smaller, and in an alloy it also counts how the atoms share the space.", "Our own script averages the atoms' charges, and gives any maximum of the density on a bond between two like atoms of a non-metal or metalloid to those atoms.", "The remaining notes are on the crystal's structure and ground state.", "The gap in r²SCAN is typically 20 to 30% too narrow, by our tests."], "structure": {"cell": {"a": 4.698, "c": 6.656}, "sites": [["Na", "4i", 0, 0.5, 0.257], ["Se", "1a", 0, 0, 0], ["S", "1d", 0.5, 0.5, 0.5]], "relaxed_in": "r²SCAN", "starting_structure": "a calculated one from the Materials Project"}, "values": {"mean_charges_e": {"Na": 0.83, "Se": -1.65, "S": -1.67}, "mean_basin_volumes_Å3": {"Na": 10.5, "Se": 54.7, "S": 49.8}}, "ground_state": {"method": "r²SCAN", "program": "our DFT code", "energy_above_hull_meV_per_atom": 4, "magnetic_order": "none"}, "run_times": {"this_property": ["Our DFT code, r²SCAN single point with Bader charges (6 atoms, 256 k-points): 11 s on 4 vCPUs (Intel Xeon)."]}}